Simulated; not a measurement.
{"formula": "K2Na2IO6", "space_group": "C2/m", "property": "magnetic ground state among collinear orders", "method": {"name": "r²SCAN", "program": "dft", "known_error": "On insulators without a U in our tests, it told rightly whether a magnet has a net moment or is an antiferromagnet in 124 of 135, missed measured ordered moments by 0.4 μB on average, and gave an order to 9 of 22 that really have none. Its competing phases and elements may have used any of our builds. Put on one zero, their energies agreed within 0.13 meV per atom in nine of ten, but about one magnetic run in fifty ended in another state."}, "notes": ["The moments are spins alone, and a site's is that within a sphere whose radius is about 0.4 of its atom's shortest bond.", "A label such as O2 counts that element's sites, in the structure's order.", "The values with spin–orbit coupling rest on a further run, with no atom moved and the spins started along c. All the others leave it out."], "caution": "Some of these results are doubtful; see the notes after them.", "structure": {"cell": {"a": 5.973, "b": 9.734, "c": 6.426, "beta": 111.51}, "sites": [["K", "4g", 0, 0.1838, 0], ["Na", "4h", 0, 0.3452, 0.5], ["I", "2c", 0, 0, 0.5], ["O", "4i", 0.1895, 0, 0.324], ["O", "8j", 0.1985, 0.1385, 0.6819]], "relaxed_in": "r²SCAN", "starting_structure": "a calculated one from the Alexandria database"}, "values": {"magnetic_order": "ferromagnetic", "kind_of_order_is_decided_in_this_method": false, "net_moment_μB_per_formula_unit": 1.0, "magnetisation_T": 0.067, "site_moments_μB": {"O2": 0.23}, "with_spin_orbit": {"sizes_of_spin_moments_μB": {"O": {"from": 0.0, "to": 0.23}}, "net_spin_moment_μB_per_formula_unit": 1.0}, "without_it_on_the_same_k_points": {"sizes_of_spin_moments_μB": {"O": {"from": 0.0, "to": 0.23}}, "net_spin_moment_μB_per_formula_unit": 1.0}, "list_of_orders": [{"order": "spins opposed in none of the O2–O2 pairs at 3.41 Å and all at 4.35 Å", "energy_meV_per_magnetic_atom": -0.1}, {"order": "parallel spins", "energy_meV_per_magnetic_atom": 0}, {"order": "spins opposed in half of the O2–O2 pairs at 3.41 Å and all at 4.35 Å", "energy_meV_per_magnetic_atom": 0.1}, {"order": "spins opposed in all of the O2–O2 pairs at 3.41 Å and all at 4.35 Å", "energy_meV_per_magnetic_atom": 0.3}]}, "ground_state": {"method": "r²SCAN", "program": "dft", "energy_above_hull_meV_per_atom": 80}, "notes_on_the_results": {"notes": ["By their coarse meshes of k-points, the list's energies can be several meV off.", "The magnetic order is undecided, since the lowest states are too close to rank with confidence. One of them has opposed spins and no net moment, and the values are for another.", "No state is clearly lower than this one, of those found from 19 collinear starts. The list's distances and energies, per magnetic atom, are from rougher runs with fewer k-points, on the structure relaxed from parallel spins. With the full k-points, and relaxed only where that promised a gain, the best other state lies 0.1 meV per magnetic atom lower. That is so slight that parallel spins are shown by convention. The gap depends on the order: in r²SCAN and on the same k-points, another state, with opposed spins and no net moment, has a gap that is 0.06 eV wider. The list leaves out further states, from +0.4 up. The atoms that count as magnetic here are 2/3 of the O.", "In r²SCAN, a gap as narrow as this crystal's is often half the real one, or less."]}}